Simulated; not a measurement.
{"series": "Permittivity and gap: perovskite SrMO₃ with 1 Zn for M and 2 Nb for M in 8 formula units, in the lowest arrangement found, stress-free", "what_changes": "M", "about": "These values are gathered from the members' own records, and the series may have further members that aren't given here. A pair of members is compared in the methods that have both. The methods disagree on it if two put it in opposite orders, each by more than any stated margin, and it's otherwise too close to tell if one is within that margin. Signs are counted likewise. A percentage is null where the mean size is within the margin. Agreement between methods doesn't show that they're right.", "quantities": [{"quantity": "1000 over the mean static permittivity", "methods_and_checks": [{"for": ["Hf", "Zr"], "about": "DFT in VASP at 0 K, in small ordered cells, from structures that the learned potential PET-MAD proposed. Each functional has its own relaxations. A ferroelectric cell's permittivity is that of one frozen domain. So a dopant or strain that makes it more polar can lower it here, and yet raise it at room temperature, by bringing the Curie point nearer. No such permittivity has a check against measurements. Of the checks against measurements that bear on such cells, r²SCAN+rVV10 passed 2 and missed 1, as the members' records say. It missed the check of changes with doping and alloying. A doped cell is one arrangement in one shape of cell, either of which can decide the sign of a change."}, {"for": ["Ti"], "about": "DFT in VASP at 0 K, in small ordered cells, from structures that the learned potential PET-MAD proposed. Each functional has its own relaxations. A ferroelectric cell's permittivity is that of one frozen domain. So a dopant or strain that makes it more polar can lower it here, and yet raise it at room temperature, by bringing the Curie point nearer. No such permittivity has a check against measurements. Of the checks against measurements that bear on such cells, r²SCAN+rVV10 passed 2 and missed 3, as the members' records say. It missed the check of changes with doping and alloying. A doped cell is one arrangement in one shape of cell, either of which can decide the sign of a change. Undoped SrTiO₃ is slightly ferroelectric here in r²SCAN+rVV10 and PBEsol, but not in the LDA, so a change that undoes this can raise its permittivity. The real crystal isn't polar even when cold, because of its ions' quantum motion, which is left out here."}], "members": [{"member": "Hf", "note": "As the cell repeats, its added Zn and Nb atoms form endless sheets of sites under 4 Å apart.", "r²SCAN+rVV10": 26.9, "PBEsol": 24.5, "LDA": 27.7}, {"member": "Ti", "note": "As the cell repeats, its added Zn and Nb atoms form endless sheets of sites under 4 Å apart. By formal charges, its ions' shifts give a polarisation in µC/cm² of 6.8 in r²SCAN+rVV10, 8.4 in PBEsol and 4.4 in the LDA. Its own record lists a doubt.", "r²SCAN+rVV10": 2.5, "PBEsol": 3.9, "LDA": 3.8}, {"member": "Zr", "note": "As the cell repeats, its added Zn and Nb atoms form endless sheets of sites under 4 Å apart.", "r²SCAN+rVV10": 21.7, "PBEsol": 20.1, "LDA": 24.0}], "agreement": {"margin": 0.4, "all methods": {"on_each_member's_sign": {"agree": 3, "disagree": 0}, "on_each_pair's_order": {"agree": 3, "disagree": 0}}, "PBEsol against r²SCAN+rVV10": {"on_each_member's_sign": {"agree": 3, "disagree": 0}, "on_each_pair's_order": {"agree": 3, "disagree": 0}, "mean_difference": -0.867, "mean_absolute_difference_as_percent_of_the_mean_size": 10.6, "mean_absolute_difference_in_changes_between_members_as_percent_of_their_mean_size": 15.6}, "LDA against r²SCAN+rVV10": {"on_each_member's_sign": {"agree": 3, "disagree": 0}, "on_each_pair's_order": {"agree": 3, "disagree": 0}, "mean_difference": 1.47, "mean_absolute_difference_as_percent_of_the_mean_size": 8.6, "mean_absolute_difference_in_changes_between_members_as_percent_of_their_mean_size": 6.1}}}, {"quantity": "the permittivity between fields of ±1 MV/cm along the most polarisable axis", "methods_and_checks": [{"for": ["Hf", "Zr"], "about": "DFT in VASP at 0 K, in small ordered cells, from structures that the learned potential PET-MAD proposed. Each functional has its own relaxations. For such cells it has no check against measurements. A doped cell is one arrangement in one shape of cell, either of which can decide the sign of a change."}, {"for": ["Ti"], "about": "DFT in VASP at 0 K, in small ordered cells, from structures that the learned potential PET-MAD proposed. Each functional has its own relaxations. Of the checks against measurements that bear on such cells, r²SCAN+rVV10 passed none and missed 1, as the members' records say. A doped cell is one arrangement in one shape of cell, either of which can decide the sign of a change."}], "members": [{"member": "Hf", "note": "As the cell repeats, its added Zn and Nb atoms form endless sheets of sites under 4 Å apart.", "r²SCAN+rVV10": 37.4, "PBEsol": 41.5, "LDA": 37.2}, {"member": "Ti", "note": "As the cell repeats, its added Zn and Nb atoms form endless sheets of sites under 4 Å apart. The field switches it in r²SCAN+rVV10 and PBEsol. Its own record lists a doubt.", "r²SCAN+rVV10": 182.0, "PBEsol": 196.0, "LDA": 151.0}, {"member": "Zr", "note": "As the cell repeats, its added Zn and Nb atoms form endless sheets of sites under 4 Å apart.", "r²SCAN+rVV10": 46.3, "PBEsol": 51.0, "LDA": 43.3}], "agreement": {"margin": 4.5, "all methods": {"on_each_member's_sign": {"agree": 3, "disagree": 0}, "on_each_pair's_order": {"agree": 3, "disagree": 0}}, "PBEsol against r²SCAN+rVV10": {"on_each_member's_sign": {"agree": 3, "disagree": 0}, "on_each_pair's_order": {"agree": 3, "disagree": 0}, "mean_difference": 7.6, "mean_absolute_difference_as_percent_of_the_mean_size": 8.6, "mean_absolute_difference_in_changes_between_members_as_percent_of_their_mean_size": 6.8}, "LDA against r²SCAN+rVV10": {"on_each_member's_sign": {"agree": 3, "disagree": 0}, "on_each_pair's_order": {"agree": 3, "disagree": 0}, "mean_difference": -11.4, "mean_absolute_difference_as_percent_of_the_mean_size": 12.9, "mean_absolute_difference_in_changes_between_members_as_percent_of_their_mean_size": 21.3}}}, {"quantity": "the gap, in eV", "methods_and_checks": ["DFT in VASP at 0 K, in small ordered cells, from structures that the learned potential PET-MAD proposed. Each functional has its own relaxations, but for the hybrids and any G₀W₀, which are on the r²SCAN+rVV10 structures. Of the checks against measurements that bear on such cells, HSE06 passed 1 and missed none, as the members' records say. A doped cell is one arrangement in one shape of cell, either of which can decide the sign of a change."], "members": [{"member": "Hf", "note": "As the cell repeats, its added Zn and Nb atoms form endless sheets of sites under 4 Å apart.", "r²SCAN+rVV10": 2.71, "PBEsol": 2.34, "LDA": 2.25, "HSE06": 3.93, "dielectric-dependent hybrid": 4.35}, {"member": "Ti", "note": "As the cell repeats, its added Zn and Nb atoms form endless sheets of sites under 4 Å apart. Its own record lists a doubt.", "r²SCAN+rVV10": 1.76, "PBEsol": 1.45, "LDA": 1.25, "HSE06": 3.02, "dielectric-dependent hybrid": 3.05}, {"member": "Zr", "note": "As the cell repeats, its added Zn and Nb atoms form endless sheets of sites under 4 Å apart.", "r²SCAN+rVV10": 2.64, "PBEsol": 2.25, "LDA": 2.17, "HSE06": 3.86, "dielectric-dependent hybrid": 4.21}], "agreement": {"margin": 0.02, "all methods": {"on_each_member's_sign": {"agree": 3, "disagree": 0}, "on_each_pair's_order": {"agree": 3, "disagree": 0}}, "PBEsol against r²SCAN+rVV10": {"on_each_member's_sign": {"agree": 3, "disagree": 0}, "on_each_pair's_order": {"agree": 3, "disagree": 0}, "mean_difference": -0.357, "mean_absolute_difference_as_percent_of_the_mean_size": 15.0, "mean_absolute_difference_in_changes_between_members_as_percent_of_their_mean_size": 8.4}, "LDA against r²SCAN+rVV10": {"on_each_member's_sign": {"agree": 3, "disagree": 0}, "on_each_pair's_order": {"agree": 3, "disagree": 0}, "mean_difference": -0.48, "mean_absolute_difference_as_percent_of_the_mean_size": 20.3, "mean_absolute_difference_in_changes_between_members_as_percent_of_their_mean_size": 5.3}, "HSE06 against r²SCAN+rVV10": {"on_each_member's_sign": {"agree": 3, "disagree": 0}, "on_each_pair's_order": {"agree": 3, "disagree": 0}, "mean_difference": 1.23, "mean_absolute_difference_as_percent_of_the_mean_size": 52.0, "mean_absolute_difference_in_changes_between_members_as_percent_of_their_mean_size": 4.2}, "dielectric-dependent hybrid against r²SCAN+rVV10": {"on_each_member's_sign": {"agree": 3, "disagree": 0}, "on_each_pair's_order": {"agree": 3, "disagree": 0}, "mean_difference": 1.5, "mean_absolute_difference_as_percent_of_the_mean_size": 63.3, "mean_absolute_difference_in_changes_between_members_as_percent_of_their_mean_size": 36.8}}}]}